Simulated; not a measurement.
{"formula": "Sr4CaSe5", "space_group": "I4/mmm", "property": "Bader charges", "method": {"name": "r²SCAN+rVV10, with Bader's analysis of the density", "program": "our DFT code", "known_error": "In our tests on over 100 crystals, our DFT code's and VASP's mean charges of an element differed by 0.01 e in the median, and by about 0.3 e at most, in perchlorates, where our DFT code's match a calculation with all the electrons."}, "notes": ["A Bader charge is not an oxidation state: in a salt it's usually smaller, and in an alloy it also counts how the atoms share the space.", "Our own script averages the atoms' charges, and gives any maximum of the density on a bond between two like atoms of a non-metal or metalloid to those atoms.", "The remaining notes are on the crystal's structure and ground state.", "The gap in r²SCAN+rVV10 is typically 20 to 30% too narrow, by our tests."], "values": {"mean_charges_e": {"Sr": 1.5, "Ca": 1.53, "Se": -1.5}, "mean_basin_volumes_Å3": {"Sr": 19.2, "Ca": 14.8, "Se": 40.7}}, "structure": {"cell": {"a": 4.374, "c": 30.867}, "sites": [["Sr", "4e", 0, 0, 0.199], ["Sr", "4e", 0, 0, 0.4015], ["Ca", "2a", 0, 0, 0], ["Se", "2b", 0, 0, 0.5], ["Se", "4e", 0, 0, 0.0972], ["Se", "4e", 0, 0, 0.3003]], "relaxed_in": "r²SCAN+rVV10", "starting_structure": "a calculated one from the Alexandria database"}, "ground_state": {"method": "r²SCAN+rVV10", "program": "our DFT code", "energy_above_hull_meV_per_atom": 13, "magnetic_order": "none"}, "run_times": {"this_property": ["Our DFT code, r²SCAN+rVV10 single point with Bader charges (10 atoms, 144 k-points): 22 s on 4 vCPUs (AMD EPYC)."]}}